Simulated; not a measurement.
{"formula": "BiFeF6", "space_group": "R-3", "property": "lattice thermal conductivity", "of": {"temperature_K": 300}, "method": {"name": "harmonic phonons by finite displacements in r²SCAN+U", "program": "Our DFT code for the forces and phonopy 4.13 for the interpolation, with our own scripts for the force constants and sums", "known_error": "In our tests of r²SCAN, 11 of 136 crystals with a measured structure had an imaginary mode, and in 7 crystals whose lowest mode was at 20i to 73i cm⁻¹, VASP's lay within 9 cm⁻¹ of it."}, "notes": ["Its magnetic state has less symmetry than its space group, as has any distortion that comes with it, which can split modes, and where it makes two kinds of one named point, the softer is listed.", "Wavevectors q are in the reciprocal axes of the conventional cell.", "The vibrations are calculated without spin–orbit coupling, which can shift them with such heavy atoms.", "The remaining notes are on the crystal's structure and ground state.", "In our tests on five chlorides and bromides, the gap in r²SCAN with a U was up to 1.5 eV too narrow. We have tested no fluoride, whose gap may be several eV too narrow.", "r²SCAN+U can choose the wrong magnetic order, or give one to a crystal that really has none."], "caution": "Some of these results are doubtful; see the notes after them.", "values": {"conductivity_W_per_m_K": null}, "structure": {"cell": {"a": 5.344, "c": 14.754}, "sites": [["Bi", "3a", 0, 0, 0], ["Fe", "3b", 0, 0, 0.5], ["F", "18f", 0.0324, 0.3788, 0.2435]], "relaxed_in": "r²SCAN+U (U = 2.5 eV on Fe)", "starting_structure": "a calculated one, made by putting other elements into a structure from the Materials Project or the Crystallography Open Database and relaxing it with the learned potential PET-OMat"}, "ground_state": {"method": "r²SCAN+U", "program": "our DFT code", "energy_above_hull_meV_per_atom": 54, "magnetic_order": "antiferromagnetic"}, "notes_on_the_results": {"notes": ["No conductivity was calculated, since the Boltzmann equation needs every phonon to be real.", "There are imaginary modes at 6 of the 8 wavevectors that were calculated. The lowest calculated mode is 23i cm⁻¹ at q = (1/2, 0, 1/2). It has 65% of its kinetic energy on F and 35% on Bi. F moves furthest. So the crystal would probably distort at 0 K, unless zero-point motion prevents it. Heat can make such a structure stable, which harmonic phonons can't show."]}, "run_times": {"this_property": ["Our DFT code, r²SCAN+U single point, 124 runs (spin-polarised): from 9 s (16 atoms, 96 k-points) to 36 s (32 atoms, 48 k-points) on 16 vCPUs, summing to 45 min.", "Our DFT code, PBEsol+U single point (16 atoms, 48 k-points, spin-polarised): 13 s on 4 vCPUs (AMD EPYC).", "Our DFT code, PBEsol+U single point (16 atoms, 168 k-points, spin-polarised): 15 s on 16 vCPUs (AMD EPYC).", "Our DFT code, PBEsol+U relaxation (16 atoms, 48 k-points, spin-polarised, 7 steps): 12 s on 16 vCPUs (AMD EPYC).", "Our DFT code, PBEsol+U single point with band energies, 2 runs (16 atoms, 168 k-points, spin-polarised): 21 s (bands at 44 k-points) and 31 s (bands at 145 k-points) on 16 vCPUs (AMD EPYC).", "Our DFT code, PBEsol+U DFPT permittivity and Born charges with their ground state (16 atoms, 75 k-points, further k-points of its own for the field's response, spin-polarised): 43 s on 16 vCPUs (Intel Xeon).", "phonopy, phonon spectrum and thermal properties from given force constants (8 atoms): 4 s on 4 vCPUs (AMD EPYC).", "phonopy, phonon density of states from given force constants (8 atoms): 2 s on 4 vCPUs (AMD EPYC).", "Together these used 13 vCPU-hours."]}}